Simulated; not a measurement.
{"formula": "Fr2CoF6", "space_group": "Fm-3m", "property": "refractive index and optical absorption", "method": {"name": "r²SCAN+U by independent particles, moved to HSE06's gap, without excitons, local fields, phonons or spin–orbit coupling", "program": "dft", "known_error": "We have no test on magnets, and in our tests on 54 other crystals with direct gaps over 1.2 eV, it missed the refractive index measured below the gap by 3% on average."}, "notes": ["In a magnet one shift for all transitions is crude, and those within an ion's own shell, which colour many such crystals, are missing. Its magnetic order, with its orbitals, has less symmetry than the given structure, and so adds to any difference between polarisations. Domains, or warmth, would average that part out.", "Spin–orbit coupling, which is left out, narrows the band gap by an estimated 0.16 eV, and may move the onsets by as much.", "The onsets share the error of HSE06's gap. In our tests on 44 magnetic insulators of 3d metals, HSE06 missed the measured gap, mostly an edge of absorption, by 0.7 eV on average, and was usually too wide.", "The remaining notes are on the crystal's structure and ground state.", "Nearly all the compounds of Fr from which the hull is built are copies of like elements' compounds, so a missing competing phase is likelier than usual.", "In our tests on five chlorides and bromides, the gap in r²SCAN with a U was up to 1.5 eV too narrow. We have tested no fluoride, whose gap may be several eV too narrow.", "With spin–orbit coupling a gap in r²SCAN+U is usually too narrow, so it needn't be nearer the real one than the gap without.", "r²SCAN+U can choose the wrong magnetic order, or give one to a crystal that really has none."], "caution": "Some of these results are doubtful; see the notes after them.", "structure": {"cell": {"a": 9.108}, "sites": [["Fr", "8c", 0.25, 0.25, 0.25], ["Co", "4a", 0, 0, 0], ["F", "24e", 0.1968, 0, 0]], "relaxed_in": "r²SCAN+U (U = 2.3 eV on Co)", "starting_structure": "a guess, made by putting other elements into another crystal's structure, with its cell estimated from like compounds, by learned potentials and a fit to DFT's volumes"}, "values": {"refractive_index_at_long_wavelengths": 1.59, "electronic_permittivity": 2.54, "refractive_index_at_589_nm": 1.62, "abbe_number": 32, "onset_of_direct_absorption_at_1_per_μm_eV": 4.47, "onset_above_band_gap_eV": 0.77, "onset_of_direct_absorption_at_10_per_μm_eV": 4.74, "direct_absorption_at_589_nm_per_μm": 0, "efficiency_of_an_ideal_solar_cell_0.5_μm_thick_by_direct_absorption_percent": 0.0}, "ground_state": {"method": "r²SCAN+U", "program": "dft", "energy_above_hull_meV_per_atom": 0, "magnetic_order": "ferromagnetic", "kind_of_order_is_decided_in_this_method": false}, "notes_on_the_results": {"notes": ["Every transition is moved up by 1.53 eV, which makes the least direct gap 3.78 eV, as in HSE06. The band gap in HSE06 is 3.71 eV, and without phonons nothing is absorbed between the two.", "The transition across r²SCAN+U's least direct gap, at Γ, is forbidden or nearly so: its Kane energy 2|p|²/m is under 0.01 eV. The first transition at that point whose mean Kane energy is 1 eV or more lies 3.03 eV higher.", "Direct absorption that is under 1 per μm, but can still matter in a thick piece, begins at the least direct gap of 3.78 eV.", "Some polarisation reaches 1 per μm at 3.95 eV, but from 4.03 to 4.46 eV none does, and only at 4.48 eV do they all. In between, the strongest absorption falls back to 0.00 per μm, at 4.17 eV.", "Up to 11 eV, the mean ε₂, smoothed by 0.1 eV, has peaks of 1.6 at 5.4 eV, 1.1 at 6.1 eV, 4.1 at 7.0 eV and 3.3 at 7.8 eV.", "The order of its spins splits polarisations that the given structure makes alike, so the spread of the onsets is unsure, and the birefringence may owe something to that order.", "A weaker band lies below the main absorption, and the onset at 1 per μm may be either's.", "The remaining notes are on the crystal's structure and ground state.", "The magnetic order is undecided, since the lowest states are too close to rank with confidence.", "The gap depends on the order: in r²SCAN+U and on the same k-points, another state, with opposed spins and no net moment, has a gap that is 0.08 eV wider."]}, "run_times": {"this_property": ["HSE06 single point with band energies (9 atoms, 50 k-points, bands at 2 k-points, spin-polarised): 38 s on 16 vCPUs (Intel Xeon).", "r²SCAN+U single point with independent-particle optics, 2 runs (9 atoms, 6×6×6 k-mesh, spin-polarised): 31 s (1 k-point for the optics, 21 empty bands) and 4.8 min (42 empty bands, k·p interpolation between the k-points) on 4 vCPUs (AMD EPYC).", "Together these used 32 vCPU-minutes."]}}